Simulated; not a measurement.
{"formula": "C4H12Cl4N2Pt", "space_group": "Cmce", "property": "relaxed structure and formation energy", "method": {"name": "r²SCAN+rVV10", "program": "dft", "known_error": "On molecular and organic crystals with hydrogen in our tests, none with a Hubbard U, it put 14 formation energies 0.1 eV per atom below their measured enthalpies, and made volumes 5% too small, on average. Its competing phases and elements may have used any of our builds. Put on one zero, their energies agreed within 0.13 meV per atom in nine of ten, but about one magnetic run in fifty ended in another state."}, "notes": ["A learned potential took the relaxation's first steps, and DFT finished it. No distortion of lower symmetry was looked for, except any that an order of spins or orbitals brings, so the crystal may be unstable against one.", "The values with spin–orbit coupling rest on a further run, with no atom moved. All the others leave it out.", "The hull is built from a list of measured and predicted phases of these elements, in the same method. Most of those were relaxed by a learned potential and then loosely by DFT, which in a few left the potential's cell as it was.", "In our tests the cohesive energies of 22 transition metals missed by 0.4 eV per atom on average, and a compound carries its elements' errors in proportion.", "The formation energy leaves out zero-point energy, which matters with so much hydrogen, and in our tests those of compounds rich in N–H bonds lay 0.06 to 0.19 eV per atom below their measured enthalpies.", "The cohesive energy is relative to free atoms, and not to free molecules.", "An organic compound can lie far above the hull and still keep, since its bonds change only over high barriers.", "The groups are judged by their atoms' distances, and leave out bonds to metals.", "A label such as H1 counts that element's sites, in the structure's order.", "The formation energy is relative to N₂ molecules, H₂ molecules, fcc Pt, graphite and Cl₂ molecules.", "Our list of phases has no other structure of this formula, so none was compared.", "In a crystal of molecules, the gap in r²SCAN+rVV10 was typically 35 to 45% narrower than by G₀W₀ in our tests.", "With spin–orbit coupling a gap in r²SCAN+rVV10 is usually too narrow, so it needn't be nearer the real one than the gap without."], "structure": {"cell": {"a": 12.005, "b": 8.531, "c": 10.134}, "sites": [["N", "8f", 0, 0.1175, 0.4001], ["H", "8f", 0, 0.0528, 0.3138], ["H", "8f", 0, 0.2341, 0.3732], ["H", "16g", 0.1046, 0.1659, 0.5604], ["H", "16g", 0.1749, 0.1062, 0.4146], ["Pt", "4a", 0, 0, 0], ["C", "16g", 0.1031, 0.0842, 0.4774], ["Cl", "16g", 0.1347, 0.0484, 0.8429]], "relaxed_in": "r²SCAN+rVV10", "before_relaxation": {"source": "a measured one from the Crystallography Open Database", "space_group": "Cmce", "cell": {"a": 12.073, "b": 8.698, "c": 10.151}, "sites": [["N", "8f", 0, 0.1149, 0.4], ["H", "8f", 0, 0.0565, 0.3268], ["H", "8f", 0, 0.2141, 0.3747], ["H", "16g", 0.1063, 0.1517, 0.5518], ["H", "16g", 0.167, 0.1017, 0.4217], ["Pt", "4a", 0, 0, 0], ["C", "16g", 0.1025, 0.0832, 0.4766], ["Cl", "16g", 0.1335, 0.053, 0.8446]]}}, "values": {"formation_energy_eV_per_atom": -0.416, "energy_above_hull_meV_per_atom": 103, "cohesive_energy_eV_per_atom": 3.89, "band_gap_eV": 2.45, "gap_is_direct": false, "least_direct_gap_eV": 2.47, "density_g_per_cm3": 2.72, "volume_Å3_per_atom": 11.28, "magnetic_order": "none", "formation_energy_with_spin_orbit_eV_per_atom": -0.414, "band_gap_with_spin_orbit_eV": 2.22, "least_direct_gap_with_spin_orbit_eV": 2.22, "covalent_groups_of_non_metals_per_formula_unit": {"C4H12N2": 1}, "dimensions_of_bonding": 0, "is_polar": false, "nearest_neighbours_Å": {"N–H": 1.03, "H–C": 1.09, "Pt–Cl": 2.31}, "neighbours": {"N": "2 H at 1.03 Å (107° apart) and 2 C at 1.49 Å (C–N–C 112°)", "H1 and H2": "1 N at 1.03 Å, facing 2 Cl at 2.43 to 2.48 Å (N–H···Cl 138 to 139°)", "H3 and H4": "1 C at 1.09 Å", "Pt": "4 Cl at 2.31 Å [PtCl₄ square]", "C": "2 H at 1.09 Å (109° apart), 1 N at 1.49 Å and 1 C at 1.51 Å (N–C–C 110°)", "Cl": "1 Pt at 2.31 Å"}, "lowest_mixture_of_other_formulas": [{"formula": "(NH4)2PtCl6", "space_group": "P2_1/c", "share_of_atoms": 0.37, "formation_energy_eV_per_atom": -0.754, "structure_is_by_analogy": true}, {"formula": "NH4Cl", "space_group": "P-43m", "share_of_atoms": 0.261, "formation_energy_eV_per_atom": -0.706, "structure_is_from": "the Materials Project"}, {"formula": "CH4", "space_group": "I-43m", "share_of_atoms": 0.217, "formation_energy_eV_per_atom": -0.258, "structure_is_from": "the Materials Project"}, {"formula": "C", "share_of_atoms": 0.13}, {"formula": "Pt", "share_of_atoms": 0.022}], "energy_above_that_mixture_meV_per_atom": 103}, "measured": ["Measured at 173 K: a = 12.073 Å, b = 8.698 Å and c = 10.151 Å (Angeloni and Orpen, Chemical Communications, 2001; COD 7114747). The relaxed volume is 2.6% smaller. In the measured cell, the relaxed fractional coordinates put every atom but H within 0.05 Å of its measured place, and every H within 0.18 Å. A measured place of H is often rough, above all where it was found with X-rays, which hardly see H and put it too near the atom that it is bonded to.", "Measured: volume 11.59 Å³/atom (173 K, diffraction)."], "notes_on_the_results": {"notes": ["The strongest bonds, judged by their lengths, form separate C₄H₁₂N₂ and PtCl₄ groups, and the shortest contact between those is H–Cl at 2.43 Å. Between atoms other than H it is N–Cl at 3.27 Å.", "The relaxed crystal is itself among the listed phases, and the Materials Project or the COD lists a sample in its space group.", "No moments survive from a start with parallel spins.", "The band gap is indirect, from Γ to the zone-boundary point k = (1, 0, 0). The least direct gap lies at Γ. Here k is in the reciprocal axes of the conventional cell."]}, "run_times": {"relaxation_and_ground_state": ["The learned potential PET-MAD, first guess at the structure, which DFT may not use (46 atoms): 27 s on 4 vCPUs (Intel Xeon).", "r²SCAN+rVV10 single point (46 atoms, 3×3×3 k-mesh, spin-polarised): 9 s on 16 vCPUs (AMD EPYC).", "r²SCAN+rVV10 single point (46 atoms, 16 k-points): 9 s on 4 vCPUs (AMD EPYC).", "r²SCAN+rVV10 relaxation, 2 runs (46 atoms): 11 s (96 k-points, 2 steps) and 13 s (3×3×3 k-mesh, 9 steps) on 16 vCPUs (AMD EPYC).", "r²SCAN+rVV10 single point with band energies, 2 runs (46 atoms, 3×3×3 k-mesh): 9 s (bands at 25 k-points) and 11 s (bands at 45 k-points) on 16 vCPUs (AMD EPYC).", "r²SCAN+rVV10+SOC single point with band energies, 2 runs (46 atoms, 16 k-points): 16 s (bands at 10 k-points) and 19 s (with a search for the band edges over many further k-points) on 16 vCPUs (AMD EPYC).", "Together these used 26 vCPU-minutes."]}}